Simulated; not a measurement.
{"formula": "C5H9DyN2O8", "space_group": "C222_1", "property": "refractive index and optical absorption", "method": {"name": "r²SCAN+rVV10 by independent particles, moved to HSE06's gap, without excitons, local fields, phonons or spin–orbit coupling", "program": "our DFT code"}, "notes": ["The 4f electrons of Dy are held in the core, so every transition from or to them is missing, and the real crystal can absorb light below these onsets.", "The onsets share the error of HSE06's gap. In our tests on 19 crystals other than halides to which it gave over 6 eV, HSE06 missed the measured gap, mostly an edge of absorption, by 0.65 eV on average, and was usually too narrow.", "Coordinates of k are in the reciprocal axes of the conventional cell.", "The remaining notes are on the crystal's structure and ground state.", "Dy is calculated as trivalent, with its 4f electrons held in the core, so their moment and levels are left out. Its PAW file is pslibrary's, regenerated with an added f projector that was set by agreement with VASP.", "The gap in r²SCAN+rVV10 is usually too narrow, but the 4f levels that are left out, above all Pr's and Tb's, can really lie inside a wide gap, and make the real one narrower still."], "values": {"refractive_index_at_long_wavelengths": 1.59, "electronic_permittivity": 2.52, "refractive_index_at_589_nm": 1.61, "refractive_index_at_589_nm_by_polarisation": {"along a": 1.61, "along b": 1.63, "along c": 1.57}, "birefringence_at_long_wavelengths": 0.061, "birefringence_at_589_nm": 0.062, "abbe_number": 51, "onset_of_direct_absorption_at_1_per_μm_eV": 6.44, "onset_above_band_gap_eV": 0.08, "onset_of_direct_absorption_at_10_per_μm_eV": 6.78, "direct_absorption_at_589_nm_per_μm": 0, "efficiency_of_an_ideal_solar_cell_0.5_μm_thick_by_direct_absorption_percent": 0.0}, "structure": {"cell": {"a": 6.61, "b": 18.393, "c": 8.362}, "sites": [["N", "8c", 0.1403, 0.0603, 0.3335], ["H", "4a", 0.2559, 0, 0], ["H", "4b", 0, 0.1525, 0.25], ["H", "4b", 0, 0.813, 0.25], ["H", "8c", 0.1588, 0.0052, 0.3276], ["H", "8c", 0.1953, 0.2099, 0.0505], ["H", "8c", 0.2373, 0.0911, 0.3999], ["Dy", "4b", 0, 0.3568, 0.25], ["C", "4a", 0.4229, 0, 0], ["C", "4b", 0, 0.0933, 0.25], ["C", "4b", 0, 0.8728, 0.25], ["C", "8c", 0.2295, 0.2564, 0.9712], ["O", "8c", 0.0137, 0.4494, 0.0699], ["O", "8c", 0.1654, 0.0953, 0.7738], ["O", "8c", 0.1745, 0.3183, 0.0166], ["O", "8c", 0.1789, 0.256, 0.3426]], "relaxed_in": "r²SCAN+rVV10", "starting_structure": "a measured one from the Crystallography Open Database"}, "ground_state": {"method": "r²SCAN+rVV10", "program": "our DFT code", "energy_above_hull_meV_per_atom": 125, "magnetic_order_without_4f_moments": "none"}, "notes_on_the_results": {"notes": ["Every transition is moved up by 1.31 eV, which makes the least direct gap 6.42 eV, as in HSE06. The band gap in HSE06 is 6.36 eV, and without phonons nothing is absorbed between the two.", "The transition across r²SCAN+rVV10's least direct gap, at a point near k = (0.4, 0.5, 0), is weak: its Kane energy 2|p|²/m is 0.02 eV, as a mean over polarisations (0.01 along a, 0.02 along b and 0.05 along c). The first transition at that point whose mean Kane energy is 1 eV or more lies 0.73 eV higher.", "Some polarisation reaches 1 per μm at 6.42 eV, and at 6.58 eV all of them do, a spread of 0.16 eV. By axis, it is first reached at 6.58 eV along a, 6.56 eV along b and 6.42 eV along c.", "Up to 13 eV, the mean ε₂, smoothed, has peaks of 2.8 at 7.2 eV, 2.8 at 7.8 eV and 2.8 at 11.1 eV."], "on_the_method": {"known_error": "We have no test with 4f electrons held in the core, and in our tests on 54 other crystals with direct gaps over 1.2 eV, it missed the refractive index measured below the gap by 3% on average."}}, "run_times": {"this_property": ["Our DFT code, HSE06 single point with band energies (50 atoms, 15 k-points, bands at 7 k-points): 4.7 min on 16 vCPUs (AMD EPYC).", "Our DFT code, r²SCAN+rVV10 single point with independent-particle optics, 2 runs (50 atoms, 36 k-points): 49 s (1 k-point for the optics, 92 empty bands) and 3.7 min (132 empty bands) on 16 vCPUs (AMD EPYC).", "Together these used 2.4 vCPU-hours."]}}